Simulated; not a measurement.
{"material": "amorphous In₇₇Sn₁₇Ga₆ oxide", "family": "amorphous oxide semiconductors", "design": {"base": "In", "second": "Sn", "second_percent": 17, "third": "Ga", "third_percent": 6, "fourth": null, "fourth_percent": 0}, "nominal_atomic_percent": {"Ga": 2.32, "In": 29.79, "O": 61.32, "Sn": 6.58}, "method": "The learned potential PET-MAD-S 1.6 cooled 6 melts of about 101 atoms (starting temperature 3100 to 3600 K) at 73 to 210 K/ps, with its pressure corrected to DFT's, to 45% of their starting temperature, and then to 300 K in a few ps. r²SCAN+rVV10 then relaxed each glass's atoms and volume at 0 K. Springs kept the hot anions from pairing. So fast a quench leaves more disorder than a real glass has, and the composition may really crystallise or unmix. VASP then calculated the cells in r²SCAN+rVV10 at one k-point, without spin. A cell counts as relaxed if no force is over 0.15 eV/Å. A learned potential proposes how the ions follow a strain or a field, and directions in which it slides are pinned. That can leave one cell's modulus a fifth too high. The moduli are Voigt's averages, an upper bound. Neighbours are counted within 1.32 times the cation's usual distance to its three nearest anions, and their means are over the cations. The mean bond length averages each kind of bond's median. The formation energy is from the elements' crystals and molecules, whose runs had their own cutoff and k-meshes, with no correction. The electrons' responses are plain r²SCAN's. ε∞ is from our DFT code, by perturbation theory on a 3×3×3 mesh, with the cells as VASP had relaxed them. The ions' part of κ is VASP's, with Born charges from a finite field at one k-point. The spectrum is VASP's, of independent electrons on a 3×3×3 mesh, with the empty bands raised by HSE06's shift. Tauc's line is fitted where α is 30,000 to 200,000 per cm, and no gap is given where it ends well below the cells' lowest transitions. The index is at 633 nm, from our DFT code's ε∞, with that spectrum's dispersion.", "check_against_measurements": {"summary": "Against measurements on dense films and bulk glasses of oxides and oxynitrides, this method's mean error, and its root-mean-square error in a change, were: density 1% low and 5% (45 cases); Young's modulus 18% low and 21% (29 cases); index 1% high and 3% (34 cases); dielectric constant κ 3% low and 37% (76 cases); Tauc gap 13% low and 23% (31 cases, and 1 with no value). Over amorphous materials of all sorts, they were 1% high and 2% for 50 bond lengths, and 1% high and 13% for 53 coordination numbers. No formation energy or thermal conductivity was compared. Those cases had ε∞ from VASP's finite field at one k-point, so the index and κ with our DFT code's ε∞ haven't been compared with measurements.", "properties": {"density": {"bar": "met", "least_change_taken_as_resolved": "12%"}, "Young's modulus": {"bar": "missed, with an error in a change of 21% (23% among films), against a bar of 11% and 64% for predicting no change", "least_change_taken_as_resolved": "26%"}, "refractive index": {"bar": "missed, with an error in a change of 4.1% among films, against a bar of 3.5% and 19% for predicting no change", "least_change_taken_as_resolved": "7%"}, "dielectric constant κ": {"bar": "missed, with an error in a change of 37% (45% among films), against a bar of 15% and 90% for predicting no change", "least_change_taken_as_resolved": "57%"}, "mean bond length": {"bar": "missed, with an error in a change of 2.7% among films, against a bar of 2% and 22% for predicting no change", "least_change_taken_as_resolved": "4%"}, "mean coordination number": {"bar": "missed, with an error in a change of 13% (15% among films), against a bar of 10% and 69% for predicting no change", "least_change_taken_as_resolved": "17%"}}}, "density_g_per_cm3": {"mean": 6.805, "standard_error": 0.055, "cells": 6}, "youngs_modulus_gpa": {"mean": 108.045, "standard_error": 3.909, "cells": 6}, "refractive_index": {"mean": 2.189, "standard_error": 0.005, "cells": 4}, "static_dielectric_constant": {"mean": 17.415, "standard_error": 0.969, "cells": 4}, "mean_coordination": {"mean": 5.667, "standard_error": 0.074, "cells": 6}, "mean_bond_length_angstrom": {"mean": 2.134, "standard_error": 0.006, "cells": 6}, "formation_energy_ev_per_atom": {"mean": -1.796, "standard_error": 0.008, "cells": 6}, "reuss_lower_bound_on_youngs_modulus_gpa": 90.185, "neighbours": {"Ga": {"O": {"number": 4.929, "median_distance_angstrom": 1.924}}, "In": {"O": {"number": 5.683, "median_distance_angstrom": 2.163}}, "O": {"Ga": {"number": 0.186, "median_distance_angstrom": 1.924}, "In": {"number": 2.757, "median_distance_angstrom": 2.163}, "Sn": {"number": 0.631, "median_distance_angstrom": 2.068}}, "Sn": {"O": {"number": 5.85, "median_distance_angstrom": 2.068}}}, "notes_on_the_results": {"remarks": ["2 of the 6 melts showed Bragg peaks at first, and ended amorphous only when cooled again, faster.", "HSE06's highest filled and lowest empty levels at Γ, which may be a defect's, lie 1.93, 2.31, 1.86, 2.16 eV apart in the cells. It puts the six levels on each side of the gap 1.07 eV further apart, on average, than r²SCAN does.", "No Tauc gap is given, since the fitted line ends below the cells' lowest transitions.", "The cells' own indices are 2.202, 2.177, 2.191, 2.185, and those cells' mean density is 6.779 g/cm³.", "These cells' mean spectrum absorbs at the index's wavelength (α is about 1,000 cm⁻¹), so that figure is the real part."]}, "run_times": ["r²SCAN response to a field in our DFT code, 4 runs (98 to 101 atoms): 32 s each on one H100."]}